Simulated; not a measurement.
{"formula": "BaAgB3S6", "space_group": "Cc", "property": "spin–orbit splittings at the band edges", "method": {"name": "r²SCAN with spin–orbit coupling", "program": "dft", "known_error": "In our tests on 11 semiconductors with no atom heavier than tellurium, r²SCAN's split-off energies were typically 5% under the measured ones (in Carrier and Wei, arXiv:cond-mat/0403409), while its gaps are usually too narrow, and its spin splittings have had only one test against measurement (Sakano et al., arXiv:1205.3005)."}, "notes": ["The bands, and so the gap, were made self-consistent with spin–orbit coupling, with no atom moved.", "Coordinates of k are in the reciprocal axes of the conventional cell.", "The remaining notes are on the crystal's structure and ground state.", "r²SCAN puts Cu's and Ag's filled d levels too high, so such a compound's gap is typically 0.6 to 1.1 eV too narrow, and can close."], "values": {"r²SCAN_gap_without_the_coupling_eV": 2.59, "r²SCAN_gap_with_the_coupling_eV": 2.57, "valence_top_at": "near k = (0, 0.67, 0)", "conduction_bottom_at": "near k = (0.58, 0.33, −0.25)", "valence_spin_splitting_meV": 39, "conduction_spin_splitting_meV": 4}, "structure": {"cell": {"a": 15.335, "b": 8.971, "c": 8.278, "beta": 118.25}, "sites": [["Ag", "4a", 0, 0.1153, 0], ["Ba", "4a", 0.1608, 0.372, 0.4633], ["B", "4a", 0.2026, 0.0449, 0.8953], ["B", "4a", 0.3294, 0.3174, 0.9184], ["B", "4a", 0.4194, 0.0085, 0.9891], ["S", "4a", 0.0244, 0.3953, 0.0317], ["S", "4a", 0.089, 0.0365, 0.3587], ["S", "4a", 0.2093, 0.2479, 0.8814], ["S", "4a", 0.3029, 0.0832, 0.4341], ["S", "4a", 0.3263, 0.4912, 0.3588], ["S", "4a", 0.4422, 0.2083, 0.9982]], "relaxed_in": "r²SCAN", "starting_structure": "a guess, made by putting other elements into another crystal's structure, and relaxing or resizing it with learned potentials"}, "ground_state": {"method": "r²SCAN", "program": "dft", "energy_above_hull_meV_per_atom": 0, "magnetic_order": "none"}, "notes_on_the_results": {"notes": ["Without the coupling, neither edge is a threefold level that lies clear of the other bands, so no split-off energy is given.", "Spins at the valence edge: the band's two branches lie 39 meV apart, with their spins roughly along [1 0 3]. The edge is a valley away from the k-points at which time reversal makes them meet, so it has no linear coefficient. Of such points the band comes nearest to the edge at the zone-boundary point k = (0.5, 0.5, 0), 103 meV lower, near which its branches part by 2αk, with α of 0.19 eV Å roughly along [3 −3 1], 0.07 roughly along [1 3 −2], and next to nothing at right angles to both.", "Spins at the conduction edge: the band's two branches lie 3.9 meV apart. The edge is a valley away from the k-points at which time reversal makes them meet, so it has no linear coefficient."]}, "run_times": {"this_property": ["r²SCAN+SOC single point with band energies (22 atoms, 24 k-points, with a search for the band edges over many further k-points): 2.6 min on 16 vCPUs (AMD EPYC)."]}}